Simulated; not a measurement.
{"formula": "Y2Ir5AlB2", "space_group": "P4/mbm", "property": "orbital make-up of the electronic states", "method": {"name": "r²SCAN, with Löwdin's projections of the states", "program": "our DFT code", "known_error": "In our tests on 61 crystals, our DFT code and VASP agreed within 0.05 eV on a centre and 1 point on a share nine times in ten, but another choice of orbitals often changes a share by 10 to 60% of itself, and typically moves a centre by 0.1 eV, or by 0.3 for an early metal's d and 0.7 for a metal's p."}, "notes": ["Our DFT code projects the states on free atoms' orbitals, made orthogonal by Löwdin's method, and our own script averages over energy, so counts and shares are approximate.", "A shell's centre is the mean energy of the middle 80% of its filled states, over all its element's atoms, and its marks are the means around their 10% and 90% points. Its count includes its share of the bonds, so a formally empty shell has one too.", "Energies are from the Fermi level, and states are counted down to −12 eV, or −17 for Y 4d, Al 3p and B 2p. A shell may have gaps between its marks, so its centre is a mean and needn't be a level. Weight in a distant band can pull a mark far out, and the centre too.", "Densities of states are of both spins, and are converged to about 5%, except beside narrow peaks and in dips. Those at the Fermi level are averaged over about 0.1 eV, so beside a steep edge they take in its tail.", "The rest of the states lies in shells that aren't named, such as most elements' outer s, or in no orbital, as between the atoms. Most metals' empty p shells aren't projected on, so their neighbours' counts and shares take in part of that weight.", "The d shell of Y is wide enough to take in part of the neighbours' states, so its weight in the filled states and at the Fermi level can be too high.", "These states are calculated without spin–orbit coupling, which would split Ir 5d."], "structure": {"cell": {"a": 9.594, "c": 3.1}, "sites": [["Y", "4g", 0.1775, 0.6775, 0], ["Ir", "2c", 0, 0.5, 0.5], ["Ir", "8j", 0.0679, 0.2192, 0.5], ["Al", "2a", 0, 0, 0], ["B", "4g", 0.3782, 0.8782, 0]], "relaxed_in": "r²SCAN", "starting_structure": "a calculated one from the Alexandria database"}, "values": {"filled_shells": {"Y 4d": {"electrons_per_atom": 2.2, "centre_eV": -3.64, "lower_mark_eV": -7.3, "upper_mark_eV": -0.9}, "Ir 5d": {"electrons_per_atom": 7.9, "centre_eV": -3.48, "lower_mark_eV": -6.1, "upper_mark_eV": -1.6}, "Al 3p": {"electrons_per_atom": 2.3, "centre_eV": -3.95, "lower_mark_eV": -7.2, "upper_mark_eV": -1.4}, "B 2p": {"electrons_per_atom": 2.5, "centre_eV": -5.06, "lower_mark_eV": -7.5, "upper_mark_eV": -1.7}}, "states_at_the_fermi_level_per_eV_per_atom": 0.18, "mean_states_per_eV_per_atom_in_ranges_from_the_fermi_level": {"−1.5 to 0 eV": 0.36, "−0.3 to 0 eV": 0.21, "0 to 0.3 eV": 0.14, "0 to 1.5 eV": 0.36}, "shares_at_the_fermi_level_percent": {"Ir 5d": 57, "Y 4d": 15, "B 2p": 9, "Al 3p": 2, "the rest": 17}, "states_at_the_fermi_level_per_eV_per_atom_of_its_element": {"Y 4d": 0.14, "Ir 5d": 0.21, "Al 3p": 0.041, "B 2p": 0.081}}, "ground_state": {"method": "r²SCAN", "program": "our DFT code", "energy_above_hull_meV_per_atom": 12, "magnetic_order": "none"}, "notes_on_the_results": {"notes": ["Within 1.5 eV of the Fermi level the density of states, per eV and atom and averaged over about 0.1 eV, is highest (0.79) at the upper end of that range. Within 1.5 eV of the Fermi level it is lowest (0.12) at +0.15 eV."]}, "run_times": {"this_property": ["Our DFT code, r²SCAN single point with density of states (20 atoms, 176 k-points, 1,029-point k-mesh for the density of states): 49 s on 16 vCPUs (Intel Xeon)."]}}